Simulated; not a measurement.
{"title": "A matched pair for the selective deposition of Ru: Ru(tmm)(CO)₃, with AcOH as the inhibitor, on Ru(0001) and on hydroxylated Si₃N₄", "precursor": "Ru(tmm)(CO)₃ [tricarbonyl(trimethylenemethane)ruthenium]", "inhibitor": "AcOH [acetic acid]", "co-reactant": "H₂ [hydrogen]", "series": ["Selective deposition: Ru(tmm)(CO)₃ [tricarbonyl(trimethylenemethane)ruthenium], after each inhibitor, on two surfaces. The first is bare Ru(0001), and the second is β-Si₃N₄(0001) with 6.0 OH and 6.0 NH per nm²", "Selective deposition: Ru(tmm)(CO)₃ [tricarbonyl(trimethylenemethane)ruthenium], after AcOH [acetic acid], on two surfaces. The first is bare Ru(0001), and the second is each member in turn"], "method": "Plane-wave PAW DFT, on periodic slabs. Learned potentials quenched any glass and proposed the poses and paths, and r²SCAN+rVV10 refined the lowest, so it gives the structures, bond lengths and charges. The other functionals' energies are single points on those structures, with hybrids only where the slab has a gap. A lower pose or path may exist, and only a few sorts of first reaction were searched. On a layer those were up to three sorts at what is left of the surface, and one attack on the inhibitor.", "known_errors": "Such calculations failed our test of whether they predict a measured selectivity. A kinetic rule, which we fixed beforehand, turned their energies into a call of growth on one surface, on the other, or with no selectivity. It was right for 22 of 50 published cases (44%), where always saying “no selectivity” is right for 25. Of the 25 selective cases it got 6 and had 3 backwards, and it called 9 of the other 25 selective. Where all the functionals agreed it was right for 19 of 38. On 24 further cases it got 11, as does that same guess. This tests the slabs, the energies and that rule together, and says nothing of any one energy's accuracy. The simpler comparisons of rates that are given here weren't tested themselves, and neither they nor the methods' agreement should be read as a forecast of whether or where a film grows. Each surface is one small, ideal patch, which is taken to stay as it is. A rate is that of the most reactive site that was found, however scarce, so a face with few such sites can seem as reactive as one with many. Steps, grain boundaries, dirt, later reactions, the precursor's decomposition in the gas and the growth of nuclei are left out, so a ratio of first steps' rates isn't a film's selectivity. This method's transition states missed our check against measurements: r²SCAN+rVV10 put 18 of 19, mostly of small molecules on silicon and metals, lower against the gas than experiments do, and was off by 0.38 eV on average (76% of their mean size, or 3.7 decades in a rate at 250 °C), and rev-vdW-DF2 by 0.30 eV (59%). A second check judged r²SCAN+rVV10's mean errors by pass marks that we fixed beforehand. Its measurements are mostly of small molecules, and its desorptions mostly of weakly bound ones, near 200 K. The 55 free-energy barriers to desorption from metals were 22% off, mostly too high, which passes, but is no better than guessing one value for all (rev-vdW-DF2 was 30% off, mostly too low, and misses). Without Au and Ag r²SCAN+rVV10's error is 32%, which would miss. The 31 on bare oxides and graphite were 18% off, which passes (rev-vdW-DF2 was 29% off, and misses). The 20 prefactors of desorption were 1.5 decades off, mostly too high, which only just passes, but is no better than guessing one value for all. The 16 free-energy barriers to a first reaction on metals were 26% off, mostly too low, which misses (rev-vdW-DF2 was 26% off, mostly too low, and misses). The 14 free-energy barriers to a layer's decomposition on metals were 51% off, mostly too high, which misses, and is no better than guessing one value for all (rev-vdW-DF2 was 50% off, and misses). The worst was four times too high, in a perfect layer that left its fragments no free site, and 3 more layers gave no value. The 10 chances that a precursor reacts at a collision were 4.2 decades off, too high in 8, which misses, and is no better than guessing one value for all (rev-vdW-DF2 was 4.0 decades off, too high in 8, and misses). About half of those references are our estimates from the dose that saturates a face, whereas the calculation is for its best site. The 12 chances that H₂ or CH₄ reacts at a collision with a metal were 1.6 decades off, too high in 12, which passes (rev-vdW-DF2 was 1.0 decades off, too high in 10, and passes). The 43 full layers' densities were 27% off, which misses. On metals the outcome was right for 42 of 43 molecules that react on heating, and 18 of 27 that leave whole, which misses. Another 5 of its slowest cases hadn't ended. No rate was checked for a precursor of Mo, Ru or Hf, on a native oxide, or for any precursor on a layer. The hydroxylated Si₃N₄ slab isn't in its lowest form. The values here count from the slab as it was prepared, unless they say otherwise.", "definitions": "Energies are electronic ones, in eV, with no zero-point term. A binding energy, a top and a reaction energy count from the surface and the molecule apart, and are negative where they lie lower. A reaction's top is its highest saddle, or what stands in for one, and its products may lie higher still. Its barrier is that top above the whole molecule's bound state, as it's given. No barrier was searched between that state and the gas or a path's start, so the desorption barrier is taken as the binding's size. A reaction's values are those of the site where its path was followed, and its product may lie lower at another. A table of the fastest reaction's rates takes each method's own fastest at each temperature. But on a layer each reaction's way in from the gas was followed too, and gives the top where it's the harder step. A layer's loss counts from the intact layer, with any co-reactant apart. It's that of one of the better-held molecules, so a weaker one may go sooner, and the last ones later. A method that has no value for it is given r²SCAN+rVV10's in the fates. Those and the uptakes are a freshly dosed layer's, before any co-reactant. A star marks what is bound to the surface, and ·H a molecule or ligand that has taken up a hydrogen.", "rates": {"about": "Rates are by transition-state theory, from each named method's energies on r²SCAN+rVV10's structures, with a value for each temperature. The spread is the range of the methods' logarithms. rev-vdW-DF2 and optB88-vdW are close kin, so their agreement shows little. Gases are ideal, with their translation, rigid rotation, symmetry number and spin. Calculated vibrations are r²SCAN+rVV10's harmonic ones, of the whole molecule and of the surface's light atoms that it engages. A small imaginary one counts as real, and any under 50 cm⁻¹ is raised to that. Estimated vibrations come from a rule of ours, which turns a gas's rigid motions into soft vibrations and is fitted to calculated ones, so their prefactors are only typical ones. On 919 calculated states, most of them outside that fit, it misses the free energy's thermal part by 12% on average (about 13-fold in a rate at 280 °C), and by far more with bulky ligands, so it's shifted to match a like calculated state where there is one. For a bulky precursor that is bonded or reacting on an insulator's layer, that shift instead comes from fits of ours to how tightly its structure is held, made on about 4,000 calculated states. With each face left out in turn, they miss those states' thermal part by 5% on average (about threefold in a rate at 250 °C). They're less sure in the most crowded states, and at a top that is no saddle. On a conductor's layer the same fits are used, and are less sure, since they were made on insulators. They're corrected there by half of their mean miss on the clean face, for that precursor or else for others. Every site is taken to cover 0.2 nm², to match the calculated one, to ignore its neighbours and to trap each molecule that strikes it while it's empty. Desorption follows from that by detailed balance. “At once” marks a constant over kT/h, about 10¹³ s⁻¹, where this theory fails and no spread is given. A reaction's rate is how fast an unreacted site is converted for good, if that were its only reaction. A product can fall back until its by-product leaves, or until a further step uses it up, which is assumed to take a second. Only the time that a site spends unreacted is counted, so a rate can exceed that step's. A layer's group that leaves as a molecule counts as lost only once it's in the gas. An H atom that splits off an arriving molecule on a metal is assumed not to return. The rate includes the wait for a molecule, so it can't exceed the collisions, and methods that all reach that limit may still differ on the barrier. Tunnelling, other conformers and a weakly bound molecule's free gliding are left out, so the spread isn't the whole error. These are single steps on an ideal face, and not rates of growth.", "celsius": [150, 250, 350], "pressures_Pa": {"precursor": 10, "inhibitor": 100, "co-reactant": 100}}, "surfaces": {"Ru(0001)": {"is": "bare Ru(0001)", "work_function_eV": {"r²SCAN+rVV10": 5.15}}, "hydroxylated Si₃N₄": {"is": "β-Si₃N₄(0001) with 6.0 OH and 6.0 NH per nm²", "note": "The crystal's own narrow channels run straight through the slab, to its held back. Its lowest empty level lies at its back.", "slab's_band_edges_from_the_vacuum_eV": {"r²SCAN+rVV10": {"highest_filled": -6.61, "lowest_empty": -1.92}, "HSE06-D3(BJ)": {"highest_filled": -7.25, "lowest_empty": -2.17}}}}, "precursor_on_the_clean_surfaces": {"Ru(0001)": {"cell": "1.01 nm², 64 atoms before the gas, 3×3 k-points and 540 eV", "doubts": ["Some of these results are doubtful; see the notes after them."], "whole_molecule": {"held_by": "10 bonds between its C and the face's Ru, 3 bonds between its Ru and the face's Ru and 1 bond between its O and the face's Ru", "shortest_distances_Å": {"its C to the face's Ru": 2.0, "its Ru to the face's Ru": 2.66, "its O to the face's Ru": 2.19}, "its_most_stretched_bond": "Ru–C, by 61%", "bader_charge_of_the_bound_molecule_e": -1.39, "binding_energy_eV": {"r²SCAN+rVV10": -4.17, "rev-vdW-DF2": -3.54, "optB88-vdW": -3.2, "spread": "0.97 eV (23%)"}, "vibrations": "calculated", "desorption": {"log10_prefactor_per_second_at_250_C": 18.9, "log10_rate_constant_per_second": {"r²SCAN+rVV10": [-32.3, -22.5, -15.8], "rev-vdW-DF2": [-24.7, -16.3, -10.7], "optB88-vdW": [-20.7, -13.1, -8.0], "spread": [11.6, 9.4, 7.8]}}}, "fastest_reaction_by_r²SCAN+rVV10_at_250_C": {"equation": "Ru(tmm)(CO)₃ → C₇H₅O₃Ru* + H*, by C–H scission", "doubts": ["Its top is the highest structure on the lowest way through all that DFT's search calculated, and may be no true saddle.", "Some of these results are doubtful; see the notes after them."], "sort": "scission of one of its C–H bonds", "lengths_at_its_top_Å": {"C–H, parting": 1.57}, "bader_charge_of_the_gas's_atoms_at_its_end_e": -1.74, "barrier_eV": {"r²SCAN+rVV10": 0.26, "rev-vdW-DF2": 0.26, "optB88-vdW": 0.31, "spread": "0.05 eV (19%)"}, "top_eV": {"r²SCAN+rVV10": -3.91, "rev-vdW-DF2": -3.27, "optB88-vdW": -2.89, "spread": "1.02 eV (26%)"}, "reaction_energy_eV": {"r²SCAN+rVV10": -4.55, "rev-vdW-DF2": -3.88, "optB88-vdW": -3.49, "spread": "1.06 eV (23%)"}, "vibrations": "calculated", "log10_prefactor_per_second_at_250_C": 13.1, "notes_on_the_results": {"doubts": ["An approximate top stands in for its transition state, so its rate is rough."]}}, "log10_rate_of_the_fastest_reaction_per_site_per_second": {"r²SCAN+rVV10": [4.2, 4.2, 4.1], "rev-vdW-DF2": [4.2, 4.2, 4.1], "optB88-vdW": [4.2, 4.2, 4.1], "spread": [0.0, 0.0, 0.0]}, "other_reactions": [{"equation": "Ru(tmm)(CO)₃ → Ru(tmm)(CO)₂* + CO*", "doubts": ["Some of these results are doubtful; see the notes after them."], "r²SCAN+rVV10": {"reaction_energy_eV": -4.26}, "notes_on_the_results": {"doubts": ["At 250 °C its product mostly falls back.", "Its top has no imaginary vibration among the atoms that were moved, so it's very flat, or needs more of the face to move.", "Its reaction energy is that of a lower form of the product, to which no way was calculated."]}}], "notes_on_the_results": {"doubts": ["The bound molecule has a bond far longer than in the gas (Ru–C, by 61%), so it's only loosely called whole. Its binding, and the barriers that count from it, are those of a molecule that has already opened or partly come apart."]}}, "hydroxylated Si₃N₄": {"cell": "1.50 nm², 150 atoms before the gas, 1×1 k-points and 540 eV", "whole_molecule": {"held_by": "no bond or hydrogen bond, going by distances", "shortest_distances_Å": {"its O to the face's H": 2.45}, "bader_charge_of_the_bound_molecule_e": -0.01, "binding_energy_eV": {"r²SCAN+rVV10": -0.66, "rev-vdW-DF2": -0.5, "optB88-vdW": -0.7, "HSE06-D3(BJ)": -0.64, "ωB97M-V": -0.71, "spread": "0.21 eV (32%)"}, "vibrations": "calculated", "desorption": {"log10_prefactor_per_second_at_250_C": 17.3, "log10_rate_constant_per_second": {"r²SCAN+rVV10": [10.7, 12.0, 12.8], "rev-vdW-DF2": [12.6, "at once", "at once"], "optB88-vdW": [10.2, 11.6, 12.5], "HSE06-D3(BJ)": [11.0, 12.2, 13.0], "ωB97M-V": [10.2, 11.6, 12.5], "spread": [2.4, null, null]}}}, "fastest_reaction_by_r²SCAN+rVV10_at_250_C": {"equation": "O–H* + Ru(tmm)(CO)₃ → O–Ru(CO)₃(tmm·H)*", "doubts": ["Some of these results are doubtful; see the notes after them."], "sort": "addition of the face's O–H to its tmm ligand and its Ru", "lengths_at_its_top_Å": {"O–H, parting": 1.52, "H–C, forming": 1.27, "Ru–O, forming": 3.11}, "bader_charge_of_the_gas's_atoms_at_its_end_e": 0.7, "barrier_eV": {"r²SCAN+rVV10": 1.5, "rev-vdW-DF2": 1.36, "optB88-vdW": 1.38, "HSE06-D3(BJ)": 1.45, "ωB97M-V": 1.54, "spread": "0.18 eV (12%)"}, "top_eV": {"r²SCAN+rVV10": 0.84, "rev-vdW-DF2": 0.86, "optB88-vdW": 0.68, "HSE06-D3(BJ)": 0.82, "ωB97M-V": 0.83, "spread": "0.18 eV (21%)"}, "reaction_energy_eV": {"r²SCAN+rVV10": -0.9, "rev-vdW-DF2": -0.72, "optB88-vdW": -1.0, "HSE06-D3(BJ)": -0.86, "ωB97M-V": -0.98, "spread": "0.28 eV (31%)"}, "vibrations": "calculated", "log10_prefactor_per_second_at_250_C": 12.6, "notes_on_the_results": {"doubts": ["A path with a saddle 0.35 eV lower was passed over, for its poorer product or its other stages.", "Its reaction energy is that of a lower form of the product, to which no way was calculated."]}}, "log10_rate_of_the_fastest_reaction_per_site_per_second": {"r²SCAN+rVV10": [-10.5, -8.6, -7.7], "rev-vdW-DF2": [-10.7, -8.8, -9.0], "optB88-vdW": [-8.6, -7.1, -6.7], "HSE06-D3(BJ)": [-10.2, -8.4, -7.9], "ωB97M-V": [-10.3, -8.5, -7.4], "spread": [2.1, 1.7, 2.3]}, "other_reactions": [{"equation": "Ru(tmm)(CO)₃ → Ru(tmm)(CO)₂* + CO", "r²SCAN+rVV10": {"reaction_energy_with_the_by_product_in_the_gas_eV": 0.86}}]}}, "inhibitor_on_the_clean_surfaces": {"Ru(0001)": {"cell": "1.01 nm², 64 atoms before the gas, 3×3 k-points and 540 eV", "whole_molecule": {"held_by": "1 bond between its O and the face's Ru", "shortest_distances_Å": {"its O to the face's Ru": 2.15}, "its_most_stretched_bond": "O–H, by 4%", "bader_charge_of_the_bound_molecule_e": -0.04, "binding_energy_eV": {"r²SCAN+rVV10": -1.11, "rev-vdW-DF2": -0.92, "optB88-vdW": -0.95, "spread": "0.19 eV (17%)"}, "vibrations": "calculated", "desorption": {"log10_prefactor_per_second_at_250_C": 16.7, "log10_rate_constant_per_second": {"r²SCAN+rVV10": [4.2, 6.6, 8.2], "rev-vdW-DF2": [6.4, 8.4, 9.7], "optB88-vdW": [6.1, 8.1, 9.5], "spread": [2.2, 1.8, 1.5]}}}, "fastest_reaction_by_r²SCAN+rVV10_at_250_C": {"equation": "AcOH → OAc* + H*, by O–H scission", "doubts": ["Some of these results are doubtful; see the notes after them."], "sort": "scission of its O–H bond", "lengths_at_its_top_Å": {"O–H, parting": 1.25}, "bader_charge_of_the_gas's_atoms_at_its_end_e": -0.89, "barrier_eV": {"r²SCAN+rVV10": 0.39, "rev-vdW-DF2": 0.41, "optB88-vdW": 0.44, "spread": "0.05 eV (13%)"}, "top_eV": {"r²SCAN+rVV10": -0.72, "rev-vdW-DF2": -0.51, "optB88-vdW": -0.51, "spread": "0.21 eV (29%)"}, "reaction_energy_eV": {"r²SCAN+rVV10": -2.26, "rev-vdW-DF2": -1.93, "optB88-vdW": -1.94, "spread": "0.33 eV (15%)"}, "vibrations": "calculated and estimated", "log10_prefactor_per_second_at_250_C": 12.8, "notes_on_the_results": {"doubts": ["Its reaction energy is that of a lower form of the product, to which no way was calculated."]}}, "log10_rate_of_the_fastest_reaction_per_site_per_second": {"r²SCAN+rVV10": [5.5, 5.5, 5.4], "rev-vdW-DF2": [5.5, 5.5, 5.4], "optB88-vdW": [5.5, 5.5, 5.4], "spread": [0.0, 0.0, 0.0]}, "other_reactions": [{"equation": "AcOH → C₂H₃O₂* + H*, by C–H scission", "doubts": ["Some of these results are doubtful; see the notes after them."], "r²SCAN+rVV10": {"reaction_energy_eV": -1.68}, "notes_on_the_results": {"doubts": ["Its reaction energy is that of a lower form of the product, to which no way was calculated."]}}]}, "hydroxylated Si₃N₄": {"cell": "1.50 nm², 150 atoms before the gas, 1×1 k-points and 540 eV", "whole_molecule": {"held_by": "2 hydrogen bonds between its O and the face's H and 1 hydrogen bond between its H and the face's O", "shortest_distances_Å": {"its O to the face's H": 1.7, "its H to the face's O": 1.84}, "bader_charge_of_the_bound_molecule_e": 0.01, "binding_energy_eV": {"r²SCAN+rVV10": -0.83, "rev-vdW-DF2": -0.73, "optB88-vdW": -0.83, "HSE06-D3(BJ)": -0.78, "ωB97M-V": -0.81, "spread": "0.10 eV (12%)"}, "vibrations": "calculated", "desorption": {"log10_prefactor_per_second_at_250_C": 16.7, "log10_rate_constant_per_second": {"r²SCAN+rVV10": [8.0, 9.7, 10.8], "rev-vdW-DF2": [9.2, 10.6, 11.6], "optB88-vdW": [8.0, 9.6, 10.8], "HSE06-D3(BJ)": [8.5, 10.1, 11.2], "ωB97M-V": [8.2, 9.8, 10.9], "spread": [1.2, 1.0, 0.8]}}}, "fastest_reaction_by_r²SCAN+rVV10_at_250_C": {"equation": "OH* + AcOH → OAc* + H₂O", "sort": "condensation of its O–H with the face's O–H group", "lengths_at_its_top_Å": {"O–H, parting": 1.21, "Si–O, parting": 1.82, "H–O, forming": 1.2, "Si–O, forming": 2.04}, "barrier_eV": {"r²SCAN+rVV10": 1.82, "rev-vdW-DF2": 1.71, "optB88-vdW": 1.77, "HSE06-D3(BJ)": 1.85, "ωB97M-V": 1.97, "spread": "0.26 eV (14%)"}, "top_eV": {"r²SCAN+rVV10": 0.99, "rev-vdW-DF2": 0.98, "optB88-vdW": 0.94, "HSE06-D3(BJ)": 1.07, "ωB97M-V": 1.16, "spread": "0.22 eV (22%)"}, "reaction_energy_with_the_by_product_in_the_gas_eV": {"r²SCAN+rVV10": -0.06, "rev-vdW-DF2": 0.0, "optB88-vdW": -0.11, "HSE06-D3(BJ)": -0.05, "ωB97M-V": -0.15, "spread": "0.15 eV"}, "desorption_barrier_of_the_by_product_eV": {"r²SCAN+rVV10": 0.22, "rev-vdW-DF2": 0.15, "optB88-vdW": 0.18, "HSE06-D3(BJ)": 0.15, "ωB97M-V": 0.17, "spread": "0.07 eV (32%)"}, "vibrations": "calculated", "log10_prefactor_per_second_at_250_C": 11.5}, "log10_rate_of_the_fastest_reaction_per_site_per_second": {"r²SCAN+rVV10": [-11.3, -9.1, -7.6], "rev-vdW-DF2": [-11.2, -9.0, -7.5], "optB88-vdW": [-10.7, -8.7, -7.2], "HSE06-D3(BJ)": [-12.2, -9.9, -8.3], "ωB97M-V": [-13.3, -10.7, -9.0], "spread": [2.6, 2.0, 1.8]}, "other_reactions": [{"equation": "AcOH → OAc* + H*, by O–H scission, opening one of the face's Si–N bonds", "doubts": ["Some of these results are doubtful; see the notes after them."], "r²SCAN+rVV10": {"reaction_energy_eV": 0.67}, "notes_on_the_results": {"doubts": ["At 250 °C its product mostly falls back.", "Another proposed path, which might be lower, came to nothing in DFT.", "One of its bonds parts where no saddle was located, so its saddle is that of another stage."]}}]}}, "inhibitor_layers": {"Ru(0001)": {"form": "a layer of C₂H₃O₂ from AcOH, held by O–Ru bonds (AcOH → C₂H₃O₂* + ½ H₂)", "molecules_in_the_cell": 12, "molecules_per_nm2": 7.6, "height_Å": 4.6, "bonds_to_the_face": {"O–Ru": {"for_each_molecule": 2.0, "mean_Å": 2.08}}, "share_of_the_face_hidden_from_above": 0.99, "widest_opening_from_above_Å": 0.4, "widest_opening_with_one_missing_Å": 2.1, "energy_of_adding_the_first_eV": {"r²SCAN+rVV10": -1.55, "rev-vdW-DF2": -1.35, "optB88-vdW": -1.44, "spread": "0.20 eV (13%)"}, "loss_by_heat": {"equation": "C₂H₃O₂* → C₂H₃O* + O*", "doubts": ["An acid's layer on a metal may also decompose by C–H scission, which wasn't searched, and so may go far sooner than this.", "Some of these results are doubtful; see the notes after them."], "top_eV": {"r²SCAN+rVV10": 2.78, "rev-vdW-DF2": 2.71, "optB88-vdW": 2.79, "spread": "0.08 eV (3%)"}, "reaction_energy_eV": {"r²SCAN+rVV10": 2.07, "rev-vdW-DF2": 2.01, "optB88-vdW": 2.04, "spread": "0.06 eV (3%)"}, "vibrations": "calculated and estimated", "log10_rate_of_crossing_its_top_per_molecule_per_second": {"r²SCAN+rVV10": [-19.1, -12.9, -8.7], "rev-vdW-DF2": [-18.3, -12.3, -8.2], "optB88-vdW": [-19.3, -13.0, -8.8], "spread": [1.0, 0.7, 0.6]}, "notes_on_the_results": {"doubts": ["By r²SCAN+rVV10 at 250 °C its product mostly falls back, so its rate of crossing is an upper limit on its decomposing by this path.", "In C₂H₃O₂* → C₂H₃O* + O* nothing was followed to the gas. Its products lie where the path ended, which may be far above their lowest places. So the molecule may decompose nearly as fast as it crosses that top."]}}, "loss_by_H₂": {"equation": "C₂H₃O₂* + H₂ → AcOH + H*", "doubts": ["Some of these results are doubtful; see the notes after them."], "reaction_energy_with_the_by_product_in_the_gas_eV": {"r²SCAN+rVV10": 1.78, "rev-vdW-DF2": 1.55, "optB88-vdW": 1.76, "spread": "0.23 eV (13%)"}, "vibrations": "calculated", "notes_on_the_results": {"doubts": ["This is of H₂'s binding. The face has rearranged under the bound molecule, in that 1 of its Ru–O bonds parted. The binding includes that, and no barrier to it was searched for."]}}}, "hydroxylated Si₃N₄": {"no_layer": "No layer was built, since by r²SCAN+rVV10 the whole molecule leaves within a second even at 100 °C, and no reaction that was found would leave a lasting product within an hour at 1 kPa and up to 400 °C."}}, "precursor_on_a_full_layer": {"Ru(0001)": {"cell": "1.57 nm², with 184 atoms in the slab and its layer, 2×2 k-points and a cutoff of 540 eV", "whole_molecule": {"held_by": "no bond or hydrogen bond, going by distances", "shortest_distances_Å": {"its O to an inhibitor's H": 2.69}, "height_of_its_Ru_above_the_undisturbed_layer's_highest_heavy_atom_Å": 4.0, "bader_charge_of_the_bound_molecule_e": -0.01, "binding_energy_eV": {"r²SCAN+rVV10": -0.39, "rev-vdW-DF2": -0.3, "optB88-vdW": -0.48, "spread": "0.18 eV (46%)"}, "vibrations": "estimated", "desorption": {"log10_rate_constant_per_second": {"r²SCAN+rVV10": ["at once", "at once", "at once"], "rev-vdW-DF2": ["at once", "at once", "at once"], "optB88-vdW": ["at once", "at once", "at once"]}}}, "fastest_reaction_by_r²SCAN+rVV10_at_250_C": {"equation": "[C₂H₃O₂]* + Ru(tmm)(CO)₃ → [C₂H₃O₂]Ru(tmm)(CO)₂* + CO, where the inhibitor's group is in square brackets", "doubts": ["Some of these results are doubtful; see the notes after them."], "sort": "an attack at a lone pair of the inhibitor's O", "lengths_at_its_top_Å": {"Ru–C, parting": 2.69, "Ru–O, forming": 2.68}, "barrier_eV": {"r²SCAN+rVV10": 2.38, "rev-vdW-DF2": 2.35, "optB88-vdW": 2.26, "spread": "0.12 eV (5%)"}, "reaction_energy_with_the_by_product_in_the_gas_eV": {"r²SCAN+rVV10": 1.54, "rev-vdW-DF2": 1.6, "optB88-vdW": 1.37, "spread": "0.23 eV (15%)"}, "desorption_barrier_of_the_by_product_eV": {"r²SCAN+rVV10": 0.13, "rev-vdW-DF2": 0.12, "optB88-vdW": 0.18, "spread": "0.06 eV (46%)"}, "vibrations": "estimated", "log10_prefactor_per_second_at_250_C": 12.8, "notes_on_the_results": {"doubts": ["Its saddle wasn't followed down to the reactants and the products."]}}, "log10_rate_of_the_fastest_reaction_per_site_per_second": {"r²SCAN+rVV10": [-24.2, -19.8, -16.7], "rev-vdW-DF2": [-24.9, -20.3, -17.2], "optB88-vdW": [-21.7, -17.7, -15.0], "spread": [3.2, 2.6, 2.2]}}}, "precursor_on_a_layer_with_one_molecule_missing": {"Ru(0001)": {"cell": "1.57 nm², with 177 atoms in the slab and its layer, 2×2 k-points and a cutoff of 540 eV", "doubts": ["Some of these results are doubtful; see the notes after them."], "whole_molecule": {"held_by": "no bond or hydrogen bond, going by distances", "shortest_distances_Å": {"its C to an inhibitor's H": 2.66}, "height_of_its_Ru_above_the_undisturbed_layer's_highest_heavy_atom_Å": 2.7, "bader_charge_of_the_bound_molecule_e": -0.02, "binding_energy_eV": {"r²SCAN+rVV10": -0.47, "rev-vdW-DF2": -0.32, "optB88-vdW": -0.59, "spread": "0.27 eV (57%)"}, "vibrations": "estimated", "desorption": {"log10_rate_constant_per_second": {"r²SCAN+rVV10": ["at once", "at once", "at once"], "rev-vdW-DF2": ["at once", "at once", "at once"], "optB88-vdW": [11.9, 13.0, "at once"]}}}, "fastest_reaction_by_r²SCAN+rVV10_at_250_C": {"equation": "Ru(tmm)(CO)₃ → C₇H₅O₃Ru* + H*, by C–H scission", "doubts": ["Some of these results are doubtful; see the notes after them."], "sort": "scission of one of its C–H bonds", "lengths_at_its_top_Å": {"C–H, parting": 1.56}, "barrier_eV": {"r²SCAN+rVV10": 1.99, "rev-vdW-DF2": 2.15, "optB88-vdW": 2.32, "spread": "0.33 eV (17%)"}, "top_eV": {"r²SCAN+rVV10": 1.52, "rev-vdW-DF2": 1.83, "optB88-vdW": 1.74, "spread": "0.31 eV (20%)"}, "reaction_energy_eV": {"r²SCAN+rVV10": 1.07, "rev-vdW-DF2": 1.43, "optB88-vdW": 1.35, "spread": "0.36 eV (34%)"}, "vibrations": "estimated", "log10_prefactor_per_second_at_250_C": 11.5, "notes_on_the_results": {"doubts": ["By r²SCAN+rVV10 at 250 °C its H could return within a second, so its rate holds only if that H is carried off."]}}, "log10_rate_of_the_fastest_reaction_per_site_per_second": {"r²SCAN+rVV10": [-18.5, -15.4, -13.2], "rev-vdW-DF2": [-22.2, -18.3, -15.7], "optB88-vdW": [-21.0, -17.2, -14.5], "spread": [3.7, 2.9, 2.5]}, "other_reactions": [{"equation": "[C₂H₃O₂]* + Ru(tmm)(CO)₃ → [C₂H₃O₂]Ru(tmm)(CO)₂* + CO, where the inhibitor's group is in square brackets", "doubts": ["Its by-product was started where a simple model of dispersion holds it well, so it may bind more strongly elsewhere on the surface.", "Some of these results are doubtful; see the notes after them."], "r²SCAN+rVV10": {"reaction_energy_with_the_by_product_in_the_gas_eV": 1.53}, "notes_on_the_results": {"doubts": ["Its saddle wasn't followed down to the reactants and the products."]}}], "notes_on_the_results": {"doubts": ["The search moved inhibitors by up to 2.1 Å across the face, and the energies include that. No barrier to those moves was calculated, so the layer may block more than this shows."]}}}, "comparison": {"about": "These are calculated steps on ideal slabs, and no forecast of whether or where a film grows, even where the methods agree. A rule that we built on such steps called 22 of 50 published cases of selective deposition rightly (44%), where always saying “no selectivity” gets 25. What follows comes from the same states as the rates above. The precursor's uptake is how often an empty site gains it for at least a second. Where the bound molecule stays that long, every collision is assumed to count, less any that a calculated saddle before that state turns back. Otherwise it's the collisions times the chance of its likeliest reaction that leaves its central atom there. It has a range where a product can fall back or carry that atom off, or where the whole molecule, if it ignored its neighbours, would fill most sites but leaves within a second, as the further step that uses that state up takes a second or no time. Where r²SCAN+rVV10 has a by-product leave within that second, its calculated exit is the further step, and gives no range. By our own criterion the inhibitor stays where a lone molecule takes the layer's form within 100 s at 100 Pa, and then can't return to the gas within a second. A form that loses an H to a metal, or an acidic one to a bare metallic nitride's N or a metal's adsorbed O (whose hop to the metal is assumed), stays instead unless it's over 0.2 eV uphill in free energy, with that H adsorbed or gone as H₂ at 0.1 Pa, and always where we lack the H's energy. The layer is then taken to be complete, unless heat removes one of its molecules, or takes one over the top of a scission on a metal (other than a β hydrogen's), within a second, which may only thin it, and the precursor then has no rate. Nor has it where a form that wouldn't last crosses such a top, or loses one of two fragments other than H, sooner than it returns to the gas. Otherwise, where no form stays the surface is taken to be clean, though a few molecules may still break there, and where only another form does, whose layer wasn't calculated, the precursor has no rate. A layer is full by our own cut-off on what a further molecule gains, and a missing molecule's site is as it was before the inhibitor came. Further bonds, cross-links and reactions of a molecule's leftover ligands are left out, and only a few sorts of loss were searched. A form that has given off a by-product is assumed not to return, though on a hydroxylated oxide it might, by taking a neighbouring OH's proton.", "the_inhibitor's_fate": {"Ru(0001)": {"note": "These leave out a possible way of decomposing, which wasn't searched.", "r²SCAN+rVV10": ["stays", "stays", "stays"], "rev-vdW-DF2": ["stays", "stays", "stays"], "optB88-vdW": ["stays", "stays", "stays"]}, "hydroxylated Si₃N₄": {"r²SCAN+rVV10": ["reacts too slowly to stay", "reacts too slowly to stay", "reacts too slowly to stay"], "rev-vdW-DF2": ["reacts too slowly to stay", "reacts too slowly to stay", "reacts too slowly to stay"], "optB88-vdW": ["reacts too slowly to stay", "reacts too slowly to stay", "reacts too slowly to stay"], "HSE06-D3(BJ)": ["reacts too slowly to stay", "reacts too slowly to stay", "reacts too slowly to stay"], "ωB97M-V": ["reacts too slowly to stay", "reacts too slowly to stay", "reacts too slowly to stay"]}}, "log10_of_the_precursor's_uptake_on_Ru(0001)_over_that_on_hydroxylated Si₃N₄": {"without the inhibitor": {"r²SCAN+rVV10": [14.7, 12.8, 11.8], "rev-vdW-DF2": [14.9, 13.0, "11.6 to 13.1"], "optB88-vdW": [12.8, 11.3, 10.9], "spread": [2.1, 1.7, 2.2]}}, "at_250_C": {"the inhibitor": "By r²SCAN+rVV10, on Ru(0001) the inhibitor stays, and on hydroxylated Si₃N₄ it reacts too slowly to stay. On Ru(0001) the layer may decompose far sooner than calculated, by a scission that wasn't searched. The film's own surface is like Ru(0001), so in this model further doses of the inhibitor would fare on the film as they do there.", "without the inhibitor": "By r²SCAN+rVV10, on Ru(0001) the precursor binds by 4.2 eV and stays, and is assumed to be taken up at every collision, which is an upper limit, as any barrier on its way in is left out. On Ru(0001) its bound state already has a bond far longer than in the gas, and so is partly reacted. On hydroxylated Si₃N₄ the precursor is taken up by reacting (O–H* + Ru(tmm)(CO)₃ → O–Ru(CO)₃(tmm·H)*), at about 10^-9 s⁻¹. On hydroxylated Si₃N₄ that reaction may have an easier way than the one that is given, so the rate may be too low. Its calculated uptake is at least tenfold faster on Ru(0001) by all 3 methods."}}, "run_times": {"about": "Measured hours of all the calculations that this pair draws on, most of which other records share. A card is a GPU.", "programs": ["dft", "dft", "PET-MAD-S 1.6.0", "dft-python", "simple-dftd3 1.7"], "r²SCAN+rVV10": {"core_hours": 1565.13, "card_hours": 0.59}, "rev-vdW-DF2": {"core_hours": 254.69}, "optB88-vdW": {"core_hours": 263.96}, "HSE06-D3(BJ)": {"core_hours": 1.22, "card_hours": 0.1}, "ωB97M-V": {"core_hours": 6.01, "card_hours": 0.2}, "searches, and other runs": {"core_hours": 826.25, "card_hours": 0.28}}}